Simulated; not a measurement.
{"fragment": "IrF6", "formula": "IrF6", "covered_by": "H*, 6 in the cell, or 5.5 a nm²", "face": "Ir(211)", "about": "Part of a network of reactions for the thermal atomic layer deposition of Ir on itself. The slab was cut from the crystal at rev-vdW-DF2's lattice (a = 3.859 Å), and is 8.5 Å thick, with its lowest 50% of atoms held. It has (111) terraces three atoms wide, between (100) steps. In rev-vdW-DF2's tests of this slab with Cl, CO and an adatom, a finer k-mesh than the energies' moved an energy of adsorption by up to 0.008 eV (0.4%), a wider cell (where the site was the same) by 0.009 eV (0.5%), and more held layers by 0.02 eV (1.2%), where the percentages are of those energies' mean size.", "method": "Plane-wave PAW DFT in our DFT code. rev-vdW-DF2 made the structures and vibrations, from starts that learned potentials proposed, and r²SCAN+rVV10, optB88-vdW and RPBE are single points on those structures. optB88-vdW is close kin to rev-vdW-DF2, so their agreement shows little. RPBE has no dispersion, so it binds large fragments too weakly, to the slab and to each other. A star marks what is adsorbed. Energies are electronic, with no zero-point energy unless they say so. PET-MAD ran with D3 dispersion. The slab is Ir72, with its lowest 36 atoms held, in a cell of 1.09 nm² by 25 Å, with a dipole correction. Its k-mesh is 2×2 shifted for structures and 3×3 shifted for energies, which are extrapolated from a Gaussian smearing of 0.2 eV. Each energy had a search for lower electronic states. rev-vdW-DF2's also tested for a magnet, and the other methods have spin only where it found one. In a bond or a structure the slab's atoms are marked (s) and the layer's (l), and z is from the slab's highest atom under the layer alone. Atoms count as bonded within 1.22 times the sum of their covalent radii plus 0.1 Å, and hollows of different stacking aren't told apart. Wavenumbers are with the slab held still, so by the reduced mass the stretch of a bond to one of its atoms is too low, by up to about half where that atom is much the lighter. The layer is held still too, so the stretch of a heavy atom's bond to one of its light atoms can be several times too low. The layer's copies are spectators, and whatever the equation names is added to them. Every structure has that same count, which stay whole on the slab but are arranged anew, and its energy is taken against the layer alone, as its own search arranged it, which needn't be the lowest way. What is added can squeeze the spectators into the rest of a small cell, which can cost more than on a wide face at this coverage. Only a metal atom that is added, bare or in a complex, may bond to spectators, and not if one of its ligands is their like. Any other bond to one counts as another species, and so as another step. Whether such a layer would form, or last at a process's temperature, isn't tested here.", "the_layer_alone_in_rev-vdW-DF2": {"copies_by_their_bonds": {"H to 2 Ir": 6}}, "known_errors": ["Against 9 binding energies of H, O and small molecules on Ru, Rh and Ir, derived from measurements, the mean absolute error was 0.33 eV (29% of the mean size) in rev-vdW-DF2, 0.49 (43%) in r²SCAN+rVV10, 0.33 (29%) in optB88-vdW and 0.29 (25%) in RPBE. In rev-vdW-DF2, all of them were too strong. RPBE's error is mostly that of NH₃ and two alkanes, which it binds too weakly or not at all. In rev-vdW-DF2, 7 differences between them of over 0.2 eV (0.61 on average) were 25% off, and 100% had the right sign. So rev-vdW-DF2 missed our pass mark (0.2 eV and 25%, with differences under 50% off and 85% right in sign). Trends between faces are barely tested. No measured case had a halogen, a precursor or a large ligand, or was on Mo or a compound.", "In all 26 whole reactions that were checked against tabulated enthalpies (of metal halides, carbonyls and RuO₄), all four methods put the way from the gaseous precursor to the film too far uphill, by a mean 1.6 to 1.9 eV a molecule (47% to 57% of the mean size). Their spread doesn't show this error, and how it's shared among the steps is unknown.", "That check is of clean faces. Among spectators only two values were checked, water's binding among O on Ru and CO's barrier to burning among O on Rh (with 0.44 of a layer, against the measured 0.5), and the mean absolute error was 0.18 eV (20% of the mean size) in rev-vdW-DF2, 0.33 (37%) in r²SCAN+rVV10, 0.18 (21%) in optB88-vdW and 0.27 (30%) in RPBE. These are too few for a pass.", "A lower arrangement may exist. A fragment that is no step's reactant has seldom had such a start.", "Of 161 random states and tops on covered faces, a search twice as long from another seed found one lower by over 0.1 eV for 29 (18%), by 1.12 eV at most, and only a higher one for 25. It found one for 1 of the 2 that had none.", "In 14 random cases with no spin in the narrower cells, VASP's r²SCAN+rVV10 gave the saddles' heights over their two ends within 0.008 eV of this program's on average (1.0% of their mean size), and 0.04 eV at worst."], "search": "The learned potential PET-MAD relaxed 56 starts, and then 72 changes to the lowest. The starts brought the free molecule down onto the layer or into a hole in it, or took its poses from the clean face, so a lower form may lie behind a barrier. Another learned potential relaxed the lowest again. DFT relaxed 5 of the proposed structures.", "reaction": "IrF6(g) → IrF6*", "its_energy_eV": {"covered": {"rev-vdW-DF2": -2.06, "r²SCAN+rVV10": -2.55, "optB88-vdW": -2.27, "RPBE": -0.85, "range": "1.70 eV, 88% of their mean size (0.49 eV without RPBE)", "signs": "agree"}, "clean": {"rev-vdW-DF2": -2.92, "r²SCAN+rVV10": -3.47, "optB88-vdW": -3.07, "RPBE": -1.76}}, "rise_from_the_clean_face_eV": {"rev-vdW-DF2": 0.86, "r²SCAN+rVV10": 0.92, "optB88-vdW": 0.8, "RPBE": 0.9, "range": "0.12 eV, 14% of their mean size (0.12 eV without RPBE)", "signs": "agree"}, "entrance": "PET-MAD pressed the molecule through the layer onto the slab and lifted it off in several ways, and DFT relaxed only the highest point of the lowest one or two, with the height of its centre held and springs that keep its bonds from stretching far, which can raise it. A point whose layer then moved by over 0.8 Å is passed over, so the easiest way in may be lower. It lay 3.0 Å from the slab, and at -0.94 eV against the free molecule in rev-vdW-DF2. So no clear barrier over the gas was seen, but the potential may hide one further in. In rev-vdW-DF2 it takes 0.5 eV/Å to hold it there, so it's on a steep slope, and the top lies elsewhere.", "in_rev-vdW-DF2": {"bonded": "F to 1 Ir (×3)", "bonded_on_the_clean_face": "Ir to 1 Ir; F to 1 Ir (×3)", "bonds_to_the_slab_Å": {"F2–Ir(s)": [2.16], "F4–Ir(s)": [2.21], "F5–Ir(s)": [2.16]}, "own_bonds_Å": {"Ir1–F2": 2.0, "Ir1–F3": 1.89, "Ir1–F4": 1.99, "Ir1–F5": 2.0, "Ir1–F6": 1.88, "Ir1–F7": 1.88}, "bader_charge_e": -1.09, "bader_charges_e": {"Ir1": 2.16, "F2": -0.59, "F3": -0.51, "F4": -0.58, "F5": -0.59, "F6": -0.49, "F7": -0.49}, "work_function_eV": {"the_layer_alone": 5.71, "with_it": 7.15}, "moment_of_the_cell_μB": 1.35, "wavenumbers_cm-1": "39 39 68 78 102 113 179 184 194 205 210 222 287 306 319 438 440 448 594 607 639", "to_the_nearest_spectators_Å": ["F4–H(l) 2.46", "F4–H(l) 2.46", "F3–H(l) 2.95"], "structure_Å": "Ir1 0.00 0.00 2.65; F2 0.92 -1.14 1.29; F3 -1.17 -1.43 3.04; F4 1.21 1.49 2.14; F5 -1.30 0.67 1.29; F6 1.26 -0.61 3.91; F7 -0.85 1.11 3.91; Ir(s) 1.35 -0.53 -0.74; Ir(s) 1.70 2.08 0.06; Ir(s) -0.79 1.22 -0.74; H(l) 3.31 1.72 0.88; H(l) 1.03 3.59 0.88; H(l) -1.21 -3.63 1.07"}, "notes": ["IrF6* is bound differently on the clean face (Ir to 1 Ir; F to 1 Ir (×3)), so the two faces' values are of unlike states."], "doubts": ["Some of these results are doubtful; see the notes after them."], "notes_on_the_results": {"doubts": ["In rev-vdW-DF2 1 of 5 starts of IrF6* on the clean face didn't stay as they were. The lowest of those became IrF5* + F*, 0.66 eV below the given state, which may be short-lived."]}, "run_times": ["a search for a fragment's layers with the learned potential PET-MAD (98 atoms): 2,523 s on 16 vCPUs (AMD EPYC).", "anneals by molecular dynamics, and relaxations with a learned potential, and not DFT (78 atoms): 129 s on one shared H100.", "relaxations with a learned potential, and not DFT, 2 runs (78 to 85 atoms): 1 s each on one shared H100.", "rev-vdW-DF2 relaxation of a slab in our DFT code, 9 runs (78 to 85 atoms): 43 to 473 s each on 16 vCPUs (AMD EPYC, Intel Xeon).", "rev-vdW-DF2 single point on a slab in our DFT code, with a search for lower electronic states, 7 runs (78 to 85 atoms): 28 to 1,057 s each on 16 vCPUs (AMD EPYC, Intel Xeon).", "a search for a fragment's poses with the learned potential PET-MAD (79 atoms): 738 s on 16 vCPUs (AMD EPYC).", "a search for a fragment's poses among spectators with the learned potential PET-MAD (85 atoms): 970 s on 16 vCPUs (Intel Xeon).", "r²SCAN+rVV10 single point on a slab in our DFT code, with a search for lower electronic states, 4 runs (78 to 85 atoms): 154 to 3,068 s each on 16 vCPUs (AMD EPYC, Intel Xeon).", "optB88-vdW single point on a slab in our DFT code, with a search for lower electronic states, 4 runs (78 to 85 atoms): 61 to 1,144 s each on 16 vCPUs (AMD EPYC, Intel Xeon).", "RPBE single point on a slab in our DFT code, with a search for lower electronic states, 4 runs (78 to 85 atoms): 45 to 327 s each on 16 vCPUs (AMD EPYC).", "rev-vdW-DF2 force constants of an adsorbate by finite differences in our DFT code, 2 runs (85 atoms): 725 to 870 s each on 16 vCPUs (AMD EPYC, Intel Xeon).", "rev-vdW-DF2 relaxation with a molecule's height held in our DFT code, with the learned potential PET-MAD choosing the steps, 2 runs (85 atoms): 283 to 556 s each on 16 vCPUs (AMD EPYC, Intel Xeon)."]}